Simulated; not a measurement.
{"formula": "MgHfIrAl", "space_group": "F-43m", "property": "piezoelectric response", "method": {"name": "r²SCAN, from the Berry phases and stresses of strained cells, the Born charges and the vibrations at Γ, at 0 K", "program": "dft", "known_error": "In our tests of r²SCAN on three crystals like wurtzite, d₃₃ was 2 to 20% from the measured one, and a soft crystal's coefficients, or those whose electrons' and atoms' parts largely cancel, can be much further off."}, "notes": ["The coefficients are the independent ones of one domain, in Voigt's notation, with x along a and y in the plane of a and b. e is for a held strain, and d for a free crystal. Both change sign in the inverted crystal.", "The values leave out spin–orbit coupling.", "The remaining notes are on the crystal's structure and ground state.", "In an intermetallic compound, boride, carbide or silicide of a transition metal, the gap in r²SCAN can be too wide as well as too narrow."], "structure": {"cell": {"a": 6.387}, "sites": [["Mg", "4a", 0, 0, 0], ["Hf", "4c", 0.25, 0.25, 0.25], ["Ir", "4b", 0.5, 0.5, 0.5], ["Al", "4d", 0.75, 0.75, 0.75]], "relaxed_in": "r²SCAN", "starting_structure": "a calculated one from the Open Quantum Materials Database"}, "values": {"largest_longitudinal_e_C_per_m2": 1.4, "largest_longitudinal_d_pC_per_N": 6.1, "largest_shear_d_pC_per_N": 10.6, "size_of_hydrostatic_d_pC_per_N": 0.0, "largest_longitudinal_g_mV_m_per_N": 19.9, "largest_thickness_coupling_k2_percent": 2.1, "largest_shear_thickness_coupling_k2_percent": 4.2, "largest_clamped_film_e31f_C_per_m2": 1.21, "largest_harvesting_figure_GPa": 5.0, "e_C_per_m2": {"e14": 1.22}, "d_pC_per_N": {"d14": 10.6}, "elastic_constants_GPa": {"C11": 205, "C12": 134, "C44": 115}}, "ground_state": {"method": "r²SCAN", "program": "dft", "energy_above_hull_meV_per_atom": 56, "magnetic_order": "none"}, "notes_on_the_results": {"notes": ["The longitudinal e is largest in size along [111], at +1.40 C/m². Of that, +0.05 comes from the electrons with the atoms held, and +1.35 from the atoms' shifts, to which the vibration at 232 cm⁻¹ (60% Al, 20% Hf and 20% Mg, by kinetic energy) gives +0.69.", "A plate's most nearly longitudinal thickness vibration has a coupling k² of up to 2.1%, with the plate's normal along [111]. Along it, the static permittivity with the cell held is 33.2, and the stiffness against stretching is 311 GPa. A shear thickness vibration's k² is up to 4.2%, with the normal along [110]. Its motion is along (x, y, z) = (0.00, 0.00, 1.00), with an e of 1.21 C/m² in size and a stiffness at zero field of 115 GPa. The static permittivity along that normal is 33.2.", "In a film that its substrate holds in the plane, the transverse coefficient e₃₁,f, which is the charge on its faces for a stretch in the plane, is up to 1.21 C/m² in size, with the film's normal along [001]. With that normal, e₃₁,f is −1.21 C/m² for a stretch along (x, y, z) = (0.71, −0.71, 0.00), against +1.21 for one across that. Of the −1.21, −0.04 comes from the electrons with the atoms held, and −1.17 from the atoms' shifts, to which the vibration at 232 cm⁻¹ (60% Al, 20% Hf and 20% Mg, by kinetic energy) gives −0.60. The harvesting figure e₃₁,f²/ε is up to 5.0 GPa, with the normal along [001], where the film's relative permittivity is 33.2.", "In size, the largest longitudinal d is 6.1 pC/N, along [111]. The largest voltage coefficient g of a plate with electrodes on its faces, which is d over the free crystal's permittivity, both along its normal, is 19.9 mV m/N, along [111]. The largest shear coefficient of any cut is 10.6 pC/N in size, with the field along [001], and the shear in the plane normal to the field. The crystal isn't polar, so an equal pressure on all sides gives no polarisation."]}, "run_times": {"this_property": ["r²SCAN DFPT Γ-point phonons, permittivity and Born charges with their ground state (4 atoms, 6×6×6 k-mesh, further k-points of its own for the field's response): 23 s on 4 vCPUs (Intel Xeon).", "r²SCAN single point with Berry-phase polarisation, 3 runs (4 atoms, 8×8×8 k-mesh): 8 to 15 s each on 4 vCPUs (Intel Xeon), summing to 35 s.", "Together these used 3.9 vCPU-minutes."]}}